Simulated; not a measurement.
{"formula": "Ni2Pd", "space_group": "I4/mmm", "property": "band gap", "method": {"name": "HSE06, without phonons or spin–orbit coupling", "program": "dft", "known_error": "In our tests HSE06 closed several narrow gaps, of up to 0.3 eV, and an optical one of 0.75 eV. A zero can also be false where the real crystal has a lower symmetry."}, "notes": ["The remaining notes are on the crystal's structure and ground state.", "r²SCAN can give a metal moments that are too large, or that the real one lacks, and can choose the wrong order."], "values": {"band_gap_eV": 0.0}, "structure": {"cell": {"a": 2.645, "c": 10.399}, "sites": [["Ni", "4e", 0, 0, 0.3229], ["Pd", "2a", 0, 0, 0]], "relaxed_in": "r²SCAN", "starting_structure": "a calculated one from the Alexandria database"}, "ground_state": {"method": "r²SCAN", "program": "dft", "energy_above_hull_meV_per_atom": 47, "band_gap_eV": 0.0, "magnetic_order": "ferromagnetic"}, "notes_on_the_results": {"notes": ["Neither spin has a gap at the Fermi level in HSE06."]}, "run_times": {"this_property": ["HSE06 single point with band energies (3 atoms, 512 k-points, bands at 8 k-points, spin-polarised): 2.7 min on 16 vCPUs (AMD EPYC).", "HSE06 single point (3 atoms, 512 k-points, spin-polarised): 37 s on 16 vCPUs (AMD EPYC).", "Together these used 54 vCPU-minutes."]}}